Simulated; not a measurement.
{"formula": "BaMg2Cu", "space_group": "Cmcm", "property": "relaxed structure and formation energy", "method": {"name": "r²SCAN", "program": "dft", "known_error": "On alloys and other crystals with few anions or none in our tests, it missed measured formation enthalpies by 0.05 eV per atom and volumes by 1.5% on average. Its competing phases and elements may have used any of our builds. Put on one zero, their energies agreed within 0.13 meV per atom in nine of ten, but about one magnetic run in fifty ended in another state."}, "notes": ["A learned potential took the relaxation's first steps, and DFT finished it. No distortion of lower symmetry was looked for, except any that an order of spins or orbitals brings, so the crystal may be unstable against one.", "The hull is built from a list of measured and predicted phases of these elements, in the same method. Most of those were relaxed by a learned potential and then loosely by DFT, which in a few left the potential's cell as it was.", "In our tests the cohesive energies of 22 transition metals missed by 0.4 eV per atom on average, and a compound carries its elements' errors in proportion.", "The states at the Fermi level are averaged over about 0.1 eV.", "The formation energy is relative to bcc Ba, hcp Mg and fcc Cu.", "Our list of phases has no other structure of this formula, so none was compared."], "structure": {"cell": {"a": 4.473, "b": 11.79, "c": 8.347}, "sites": [["Ba", "4c", 0, 0.0458, 0.25], ["Mg", "8f", 0, 0.3254, 0.0619], ["Cu", "4c", 0, 0.7714, 0.25]], "relaxed_in": "r²SCAN", "before_relaxation": {"source": "a calculated one from the Alexandria database", "space_group": "Cmcm", "cell": {"a": 4.507, "b": 11.794, "c": 8.33}, "sites": [["Ba", "4c", 0, 0.0471, 0.25], ["Mg", "8f", 0, 0.3282, 0.0611], ["Cu", "4c", 0, 0.7703, 0.25]]}}, "values": {"formation_energy_eV_per_atom": -0.067, "energy_above_hull_meV_per_atom": 35, "cohesive_energy_eV_per_atom": 2.41, "band_gap_eV": 0.0, "states_at_fermi_level_per_eV_per_atom": 0.59, "unenhanced_sommerfeld_coefficient_mJ_per_K2_per_mol_of_atoms": 1.38, "density_g_per_cm3": 3.76, "volume_Å3_per_atom": 27.51, "magnetic_order": "none", "dimensions_of_bonding": 3, "is_polar": false, "nearest_neighbours_Å": {"Mg–Cu": 2.81, "Ba–Cu": 3.24}, "neighbours": {"Ba": "3 Cu (1 at 3.24 and 2 at 3.48 Å) and 10 Mg (2 at 3.65, 4 at 3.75 and 4 at 3.77 Å)", "Mg": "3 Cu (2 at 2.81 and 1 at 2.84 Å), 3 Mg (2 at 3.04 and 1 at 3.14 Å) and 5 Ba (1 at 3.65, 2 at 3.75 and 2 at 3.77 Å)", "Cu": "6 Mg (4 at 2.81 and 2 at 2.84 Å) and 3 Ba (1 at 3.24 and 2 at 3.48 Å)"}, "lowest_mixture_of_other_formulas": [{"formula": "BaMg2", "space_group": "P6_3/mmc", "share_of_atoms": 0.562, "formation_energy_eV_per_atom": -0.097, "structure_is_from": "the Materials Project"}, {"formula": "MgCu2", "space_group": "Fd-3m", "share_of_atoms": 0.375, "formation_energy_eV_per_atom": -0.126, "structure_is_from": "the Materials Project"}, {"formula": "Ba", "share_of_atoms": 0.062}], "energy_above_that_mixture_meV_per_atom": 35}, "notes_on_the_results": {"notes": ["The relaxed crystal is itself among the listed phases, one from Alexandria.", "No moments survive from a start with parallel spins."]}, "run_times": {"relaxation_and_ground_state": ["The learned potential PET-MAD, first guess at the structure, which DFT may not use (8 atoms): 14 s on 4 vCPUs (AMD EPYC).", "r²SCAN single point, 4 runs (8 atoms): from 8 s (144 k-points, light settings) to 20 s (432 k-points) on 4 vCPUs (AMD EPYC), summing to 60 s.", "r²SCAN relaxation (8 atoms, 192 k-points, 4 steps): 9 s on 16 vCPUs (AMD EPYC).", "r²SCAN single point with band energies (8 atoms, 240 k-points, bands at 172 k-points): 10 s on 16 vCPUs (AMD EPYC).", "Together these used 10 vCPU-minutes."]}}